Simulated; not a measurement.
{"formula": "Rb2Ce2ScS6", "space_group": "C2/m", "property": "electric field gradients and quadrupole couplings", "method": {"name": "r²SCAN+rVV10", "program": "dft", "known_error": "In our tests on 74 crystals, none a known magnet or with a U, 83 quadrupole couplings lay typically 10% from the measured ones, but small ones can be far off, and in four salts with nearly degenerate d orbitals Fe's Mössbauer splittings were mostly 1.6 to 3 times too large."}, "notes": ["The gradients are for atoms at rest. Vzz is the tensor's principal value of largest size. A coupling is the size of eQVzz/h, for the isotope's tabulated quadrupole moment Q (Stone, IAEA, INDC(NDS)-0833, 2021). A site's number counts its element's sites in the structure's order.", "Spin–orbit coupling is left out, which can move the gradients at and beside Ce. In our tests it moved some heavy elements' by next to nothing, and Bi's in Bi₂Se₃ by over half.", "The gradients are those of the magnetic state, whose order, uneven filling of the orbitals or slight distortion can give a site a gradient or an asymmetry that the structure's symmetry forbids. Where it makes a site's atoms differ, the largest is given. An NQR line leaves out the hyperfine field of that order, which would split it.", "The remaining notes are on the crystal's structure and ground state.", "r²SCAN leaves the 4f electron of trivalent Ce at the Fermi level, which can make an insulator a metal. A partly filled 4f shell has several states in r²SCAN, and a calculation can end in one that is up to 0.1 eV per atom above the lowest.", "r²SCAN+rVV10 can give a metal moments that are too large, or that the real one lacks, and can choose the wrong order."], "caution": "Some of these results are doubtful; see the notes after them.", "values": {"sites": {"Rb": {"Vzz_1e21_V_per_m2": -5.62, "asymmetry": 0.07, "isotope": "87Rb", "quadrupole_coupling_size_MHz": 18.1, "highest_NQR_line_MHz": 9.08}, "Ce": {"Vzz_1e21_V_per_m2": null}, "Sc": {"Vzz_1e21_V_per_m2": -0.68, "asymmetry": 0.73, "Vzz_axis": "at 13° to its shortest bond (to S)", "isotope": "45Sc", "quadrupole_coupling_size_MHz": 3.64, "highest_NQR_line_MHz": 0.736}, "S1": {"Vzz_1e21_V_per_m2": 1.13, "asymmetry": 0.8, "isotope": "33S", "quadrupole_coupling_size_MHz": 1.9, "highest_NQR_line_MHz": 1.05}, "S2": {"Vzz_1e21_V_per_m2": 1.48, "asymmetry": 0.59, "isotope": "33S", "quadrupole_coupling_size_MHz": 2.48, "highest_NQR_line_MHz": 1.31}}}, "structure": {"cell": {"a": 6.977, "b": 11.98, "c": 8.061, "beta": 106.85}, "sites": [["Rb", "4g", 0, 0.1688, 0], ["Ce", "4h", 0, 0.3338, 0.5], ["Sc", "2c", 0, 0, 0.5], ["S", "4i", 0.2506, 0, 0.3139], ["S", "8j", 0.2216, 0.1592, 0.6871]], "relaxed_in": "r²SCAN+rVV10", "starting_structure": "a calculated one from the Alexandria database"}, "ground_state": {"method": "r²SCAN+rVV10", "program": "dft", "energy_above_hull_meV_per_atom": 32, "magnetic_order": "ferromagnetic", "kind_of_order_is_decided_in_this_method": false}, "notes_on_the_results": {"notes": ["In 10²¹ V/m², Vzz comes out as +7.62 (asymmetry 0.01) at Ce. That isn't given as a value, since the f shell may be partly filled, and this calculation can't be relied on for which of its orbitals are filled.", "At Rb, S1 and S2, a coarser mesh of k-points may change the gradient by up to a quarter, or by 0.04 × 10²¹ V/m² where it is small.", "Where the asymmetry is near 1, Vzz's sign and axis say little.", "The remaining notes are on the crystal's structure and ground state.", "The magnetic order is undecided, since the lowest states are too close to rank with confidence.", "The ground state's Fermi level lies less than 0.1 eV above a gap of about 1.3 eV, with 1 electron between them for every 11 atoms, and less than 0.1 eV below a gap of about 0.5 eV, with 1 hole between them for every 11 atoms."]}, "run_times": {"this_property": ["r²SCAN+rVV10 single point with electric field gradients, 2 runs (11 atoms, spin-polarised): 55 s (294 k-points) and 1.7 min (648 k-points) on 16 vCPUs (AMD EPYC)."]}}